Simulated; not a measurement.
{"formula": "Ba2CrN3", "space_group": "P-1", "property": "spin–orbit splittings at the band edges", "method": {"name": "r²SCAN with spin–orbit coupling", "program": "dft", "known_error": "In our tests on 11 semiconductors with no atom heavier than tellurium, r²SCAN's split-off energies were typically 5% under the measured ones (in Carrier and Wei, arXiv:cond-mat/0403409), while its gaps are usually too narrow, and its spin splittings have had only one test against measurement (Sakano et al., arXiv:1205.3005)."}, "notes": ["The bands, and so the gap, were made self-consistent with spin–orbit coupling, with no atom moved.", "The crystal has an inversion, which with time reversal keeps every level twofold, so no band's spins are split.", "Coordinates of k are in the reciprocal axes of the conventional cell."], "caution": "The crystal's structure or ground state is in some doubt; see the notes after the results.", "values": {"r²SCAN_gap_without_the_coupling_eV": 0.76, "r²SCAN_gap_with_the_coupling_eV": 0.76, "valence_top_at": "near k = (0.48, −0.06, 0.47)", "conduction_bottom_at": "near k = (0.06, −0.28, 0.2)", "valence_spin_splitting_meV": 0, "valence_spin_splitting_coefficient_α_eV_Å": 0, "conduction_spin_splitting_meV": 0, "conduction_spin_splitting_coefficient_α_eV_Å": 0}, "structure": {"cell": {"a": 5.988, "b": 6.256, "c": 7.027, "alpha": 72.79, "beta": 67.5, "gamma": 63.74}, "sites": [["Ba", "2i", 0.0834, 0.1829, 0.1681], ["Ba", "2i", 0.34, 0.5591, 0.3065], ["Cr", "2i", 0.3671, 0.056, 0.6759], ["N", "2i", 0.1422, 0.3383, 0.732], ["N", "2i", 0.3169, 0.9221, 0.4968], ["N", "2i", 0.4046, 0.8493, 0.8932]], "relaxed_in": "r²SCAN", "starting_structure": "a guess, made by putting other elements into another crystal's structure, and relaxing or resizing it with learned potentials"}, "ground_state": {"method": "r²SCAN", "program": "dft", "energy_above_hull_meV_per_atom": 0, "magnetic_order": "none"}, "notes_on_the_results": {"notes": ["Without the coupling, neither edge is a threefold level that lies clear of the other bands, so no split-off energy is given.", "The remaining notes are on the crystal's structure and ground state.", "Learned potentials relaxed some other structures of this formula and put them higher, and DFT didn't calculate them, so one may still be lower.", "At its size, the gap in r²SCAN is typically 20 to 40% too narrow, by our tests, and can be under half the real one."]}, "run_times": {"this_property": ["r²SCAN+SOC single point with band energies (12 atoms, 80 k-points, with a search for the band edges over many further k-points): 24 s on 16 vCPUs (AMD EPYC)."]}}